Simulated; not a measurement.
{"formula": "Ir5PdAl6", "space_group": "Cmmm", "property": "Bader charges", "method": {"name": "r²SCAN, with Bader's analysis of the density", "program": "our DFT code", "known_error": "In our tests on over 100 crystals, our DFT code's and VASP's mean charges of an element differed by 0.01 e in the median, and by about 0.3 e at most, in perchlorates, where our DFT code's match a calculation with all the electrons."}, "notes": ["Sites are numbered by element in the order of the structure's list, and are given only where an element's atoms differ by 0.05 e or more.", "A Bader charge is not an oxidation state: in a salt it's usually smaller, and in an alloy it also counts how the atoms share the space.", "Our own script averages the atoms' charges, and gives any maximum of the density on a bond between two like atoms of a non-metal or metalloid to those atoms.", "Electrons between the atoms, as in an electride, count as an atom's unless the density has a maximum there.", "The values leave out spin–orbit coupling."], "structure": {"cell": {"a": 4.272, "b": 12.819, "c": 5.94}, "sites": [["Ir", "2a", 0, 0, 0], ["Ir", "4i", 0, 0.3338, 0], ["Ir", "4j", 0, 0.3335, 0.5], ["Pd", "2d", 0, 0, 0.5], ["Al", "4l", 0, 0.5, 0.2512], ["Al", "8n", 0, 0.1675, 0.2513]], "relaxed_in": "r²SCAN", "starting_structure": "a calculated one from the Alexandria database"}, "values": {"mean_charges_e": {"Ir": -2.41, "Pd": -1.4, "Al": 2.24}, "charges_of_unlike_sites_e": {"Ir1": -2.43, "Ir2": -2.27, "Ir3": -2.54}, "mean_basin_volumes_Å3": {"Ir": 23.5, "Pd": 18.9, "Al": 4.4}}, "ground_state": {"method": "r²SCAN", "program": "our DFT code", "energy_above_hull_meV_per_atom": 32, "magnetic_order": "none"}, "run_times": {"this_property": ["Our DFT code, r²SCAN single point with Bader charges (12 atoms, 540 k-points): 37 s on 4 vCPUs (AMD EPYC)."]}}